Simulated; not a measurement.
{"material": "amorphous SiO₂/largely crystalline HfO₂ with an oxide layer of 75% Lu and 25% Zr", "family": "dipole layers between amorphous silica and largely crystalline hafnia", "design": {"dopant": "Lu", "codopant": "Zr", "share": 25}, "added_cations_1e14_per_cm2": {"Lu": 5.44, "Zr": 1.81}, "method": "Learned potentials made this structure. NEP89 quenched the two films, and PET-MAD relaxed them, and then, with every mass set to 25 u, melted the middle of the stack at 5000 K, held it at 3200 K for 4.5 ps, cooled it to 1400 K in 9 ps and then to 100 K, and relaxed it. r²SCAN at 500 eV (PAW, Γ point, dipole correction) then relaxed it for up to 12 steps, towards 0.12 eV/Å. Atoms tagged 0 stayed where the potentials put them, and those tagged 2 moved as one body. The undoped stacks' and crystalline oxides' values were calculated beforehand in the DFT code, with the same PAW files. A threshold shift is the vacuum step of a blank, which is the same stack with a layer of HfO₂, less this stack's.", "check_against_measurements": "This method missed its check: for six elements, differences between mean shifts were 0.32 V off, where 0.25 was allowed and predicting no change gives 0.44. That supports a large change's direction, and not its size. The other quantities are unchecked. No measured shift was compared for Lu. No measured shift was compared for Zr.", "limits": "There is no silicon channel, gate metal or fixed charge, and the layer was put at the interface by hand. The potentials have no explicit long-range electrostatics. PET-MAD's energies favour large dipoles more than r²SCAN's do, so it probably exaggerates differences between layers. The slab's free faces can set its gap. The melt's height is fixed by an assumed volume for each oxide, which the added thickness mostly repeats.", "note": "This is one small glass. Its step scatters from glass to glass by 0.6 to 1.2 V, depending on the layer, so only the mean of many is a prediction. A state's shares are as the DFT code divides it among the atoms, and another division would give other shares.", "zero_of_the_shifts": "The blank only adds HfO₂ to HfO₂, which should shift nothing, yet its vacuum step lies 0.26 ± 0.05 V from that of the stack with no layer, for an unknown cause. So the zero of these shifts is unsure by about that much, and those from the blank were mostly more negative than the measured ones. This layer's mean shift is negative from the blank and positive from the stack with no layer, so the calculation doesn't show which way it moves a threshold.", "threshold_shift_of_all_cells_V": {"mean": -0.255, "standard_error": 0.071, "cells": 127, "mean_from_the_stack_with_no_layer": 0.009}, "r2SCAN": {"vacuum_step_hafnia_less_silica_eV": -2.86, "slab_gap_eV": 2.732, "highest_filled_state_shares": {"Si": 0.03, "O": 0.88, "Hf": 0.0, "Lu": 0.09, "Zr": 0.0}, "lowest_empty_state_shares": {"Si": 0.0, "O": 0.41, "Hf": 0.58, "Lu": 0.0, "Zr": 0.01}, "threshold_shift_V": 1.38, "largest_force_left_eV_per_angstrom": 0.096, "dopants": {"Lu": {"effective_coordination_number": 5.45, "oxygen_bond_angstrom": 2.223, "share_of_its_oxygens_on_Si": 0.67, "share_of_its_oxygens_on_Hf": 0.42}, "Zr": {"effective_coordination_number": 6.52, "oxygen_bond_angstrom": 2.135, "share_of_its_oxygens_on_Si": 0.17, "share_of_its_oxygens_on_Hf": 0.92}}, "Si_O_Si_bridges": 38, "oxygens_on_one_Si": 20, "O_O_bonds": 0}, "structure_from_the_learned_potentials": {"cell_angstrom": [10.5, 10.5, 29.0], "elements": "Si O Si O O O O O O Si O O Si O O O Si O O O Si O O O Si O O O O O Si O Si Si Si Si Si Si O O O O O Si Si O O O Si O O Si O Si Si O O Si O Si O O O O Si O O O O O Si O O Hf O O O O O O O O Hf Hf O Hf O O Hf O O O O O O O O O Hf Hf Hf Hf Hf Hf Hf O Hf O O O O O Hf Hf Hf Hf O O O Hf O O O Hf O O O Hf O O O O O Hf Hf O O O O Hf O Hf O O O Lu O O Lu O O O O Lu O O Zr O O O Lu Lu Zr Lu O", "tags": "001010011000010001111111000001010000111000110110110101100110010001101110211221221112112121212112221212111221111211212211222211222212122112121221111111111111111111111", "positions_angstrom": [[4.132, 8.754, 5.85], [2.688, 8.373, 5.148], [9.303, 9.928, 14.083], [7.721, 10.191, 6.211], [0.143, 9.52, 13.247], [3.812, 10.216, 6.458], [1.936, 1.716, 5.968], [0.92, 4.073, 11.102], [10.337, 6.481, 11.898], [5.612, 3.394, 6.562], [0.353, 2.418, 8.058], [10.269, 0.332, 6.564], [8.254, 7.881, 8.385], [3.036, 5.109, 16.582], [8.756, 3.938, 7.82], [3.432, 5.638, 8.268], [9.342, 2.672, 8.652], [1.896, 10.211, 10.113], [9.223, 5.71, 14.634], [6.354, 3.517, 10.786], [2.533, 8.803, 15.085], [5.896, 5.698, 9.558], [4.76, 4.832, 12.518], [2.349, 5.704, 12.19], [0.407, 1.832, 6.52], [3.043, 1.366, 8.238], [9.001, 9.326, 8.368], [4.945, 4.82, 6.138], [0.233, 7.231, 5.47], [3.553, 8.906, 12.05], [9.237, 6.753, 5.908], [3.55, 7.728, 9.741], [8.638, 3.799, 6.194], [2.546, 6.866, 8.893], [3.883, 5.871, 6.713], [1.753, 7.31, 5.995], [1.051, 5.714, 11.226], [6.26, 4.35, 12.179], [4.531, 10.164, 9.801], [9.83, 2.774, 5.693], [2.514, 5.866, 5.818], [5.71, 3.415, 8.166], [8.201, 0.48, 13.542], [10.299, 2.979, 11.617], [7.04, 8.724, 5.992], [7.066, 5.808, 11.948], [0.619, 1.744, 12.165], [8.46, 1.379, 8.174], [5.363, 4.115, 9.594], [9.358, 2.801, 10.278], [4.424, 7.41, 6.738], [0.552, 0.113, 16.437], [5.634, 8.903, 5.188], [6.653, 6.671, 10.594], [9.689, 4.149, 14.491], [9.16, 6.843, 7.531], [8.917, 5.226, 5.48], [3.145, 0.648, 9.729], [7.918, 7.371, 9.875], [3.354, 1.25, 6.669], [6.888, 8.104, 7.514], [1.329, 6.306, 9.765], [7.098, 3.296, 5.897], [4.581, 2.198, 6.158], [8.854, 0.055, 7.324], [5.513, 6.895, 18.277], [3.885, 3.919, 10.1], [1.863, 7.658, 7.615], [5.634, 7.86, 11.143], [2.158, 7.518, 14.205], [4.325, 8.802, 10.636], [8.114, 7.74, 5.245], [9.142, 1.628, 23.798], [7.407, 1.999, 14.532], [1.749, 3.388, 18.292], [6.333, 1.625, 23.848], [9.143, 5.13, 23.795], [8.066, 8.592, 20.113], [1.403, 3.376, 22.036], [3.898, 8.626, 23.799], [5.186, 6.81, 14.526], [5.062, 4.769, 19.416], [4.576, 6.59, 16.41], [10.437, 10.374, 23.424], [0.099, 10.266, 17.973], [3.833, 3.111, 19.358], [3.893, 1.632, 23.794], [6.289, 5.417, 16.43], [7.77, 1.627, 22.325], [5.316, 10.161, 17.959], [3.934, 6.875, 21.839], [6.725, 3.377, 13.372], [9.148, 8.628, 23.798], [6.144, 1.301, 15.924], [3.756, 8.522, 16.121], [3.89, 5.13, 23.799], [6.332, 5.126, 23.849], [3.928, 3.383, 21.839], [6.841, 5.134, 18.415], [5.187, 6.876, 23.424], [6.758, 8.609, 18.326], [2.521, 5.128, 22.323], [0.585, 3.042, 20.004], [4.209, 6.821, 19.807], [4.176, 10.212, 19.711], [6.653, 3.377, 22.035], [10.44, 6.877, 23.42], [7.267, 3.224, 18.163], [0.103, 8.609, 19.938], [4.172, 2.359, 17.478], [9.778, 1.665, 19.851], [9.179, 3.375, 21.841], [1.696, 5.444, 18.274], [2.345, 3.236, 15.846], [7.77, 5.127, 22.324], [6.375, 1.524, 17.947], [9.182, 10.375, 21.84], [1.083, 5.127, 23.846], [3.194, 2.873, 14.223], [9.369, 10.221, 19.663], [1.082, 1.626, 23.852], [6.339, 8.628, 23.85], [6.656, 10.376, 22.032], [5.182, 3.377, 23.422], [0.048, 4.929, 19.582], [3.263, 1.523, 11.124], [6.658, 6.878, 22.038], [5.19, 10.375, 23.423], [1.406, 10.377, 22.036], [3.932, 10.373, 21.842], [5.338, 8.602, 19.982], [9.182, 6.878, 21.838], [1.644, 1.291, 16.283], [2.525, 8.628, 22.325], [2.519, 1.627, 22.325], [2.39, 1.873, 20.249], [2.675, 5.169, 20.092], [1.409, 6.878, 22.03], [8.107, 6.856, 18.128], [10.433, 3.375, 23.425], [1.256, 9.112, 16.152], [7.774, 8.627, 22.326], [1.089, 8.625, 23.848], [2.794, 8.572, 20.22], [0.395, 6.931, 18.028], [3.079, 3.5, 11.968], [7.771, 0.081, 18.457], [8.746, 3.134, 15.345], [10.496, 7.294, 13.726], [9.552, 3.681, 12.909], [2.978, 7.062, 18.215], [0.685, 4.032, 15.131], [7.886, 5.355, 20.192], [3.924, 0.356, 16.37], [8.711, 8.425, 14.356], [9.759, 0.204, 15.49], [9.384, 6.751, 19.662], [5.172, 1.6, 19.742], [2.828, 10.228, 18.227], [6.62, 8.274, 16.406], [1.892, 0.049, 12.213], [7.318, 6.86, 15.069], [1.531, 8.661, 18.509], [3.96, 6.873, 12.822], [2.909, 10.212, 14.418]]}, "structure_after_r2SCAN": {"cell_angstrom": [10.5, 10.5, 29.0], "elements": "Si O Si O O O O O O Si O O Si O O O Si O O O Si O O O Si O O O O O Si O Si Si Si Si Si Si O O O O O Si Si O O O Si O O Si O Si Si O O Si O Si O O O O Si O O O O O Si O O Hf O O O O O O O O Hf Hf O Hf O O Hf O O O O O O O O O Hf Hf Hf Hf Hf Hf Hf O Hf O O O O O Hf Hf Hf Hf O O O Hf O O O Hf O O O Hf O O O O O Hf Hf O O O O Hf O Hf O O O Lu O O Lu O O O O Lu O O Zr O O O Lu Lu Zr Lu O", "tags": "001010011000010001111111000001010000111000110110110101100110010001101110211221221112112121212112221212111221111211212211222211222212122112121221111111111111111111111", "positions_angstrom": [[4.132, 8.754, 5.85], [2.688, 8.373, 5.148], [9.232, 9.989, 13.747], [7.721, 10.191, 6.211], [0.08, 9.508, 12.974], [3.812, 10.216, 6.458], [1.936, 1.716, 5.968], [0.871, 4.045, 11.017], [10.21, 6.412, 11.811], [5.612, 3.394, 6.562], [0.353, 2.418, 8.058], [10.269, 0.332, 6.564], [8.254, 7.881, 8.385], [3.019, 5.45, 16.322], [8.756, 3.938, 7.82], [3.432, 5.638, 8.268], [9.342, 2.672, 8.652], [1.94, 10.128, 9.968], [9.133, 5.789, 14.494], [6.336, 3.561, 10.793], [2.478, 9.054, 14.841], [5.886, 5.716, 9.549], [4.695, 4.859, 12.471], [2.195, 5.683, 12.22], [0.407, 1.832, 6.52], [3.043, 1.366, 8.238], [9.001, 9.326, 8.368], [4.945, 4.82, 6.138], [0.233, 7.231, 5.47], [3.611, 9.012, 11.984], [9.237, 6.753, 5.908], [3.531, 7.657, 9.851], [8.638, 3.799, 6.194], [2.546, 6.866, 8.893], [3.883, 5.871, 6.713], [1.753, 7.31, 5.995], [0.963, 5.679, 11.169], [6.212, 4.422, 12.163], [4.566, 10.152, 9.673], [9.83, 2.774, 5.693], [2.514, 5.866, 5.818], [5.71, 3.415, 8.166], [8.139, 0.512, 13.151], [10.264, 2.965, 11.567], [7.04, 8.724, 5.992], [7.014, 5.888, 11.963], [0.621, 1.762, 12.126], [8.46, 1.379, 8.174], [5.353, 4.13, 9.577], [9.296, 2.776, 10.272], [4.424, 7.41, 6.738], [0.453, 0.416, 16.075], [5.634, 8.903, 5.188], [6.656, 6.702, 10.561], [9.701, 4.263, 14.386], [9.16, 6.843, 7.531], [8.917, 5.226, 5.48], [3.172, 0.611, 9.659], [7.955, 7.352, 9.873], [3.354, 1.25, 6.669], [6.888, 8.104, 7.514], [1.312, 6.305, 9.744], [7.098, 3.296, 5.897], [4.581, 2.198, 6.158], [8.854, 0.055, 7.324], [5.484, 7.226, 18.014], [3.872, 3.929, 10.086], [1.863, 7.658, 7.615], [5.68, 7.932, 11.055], [2.133, 7.7, 14.056], [4.365, 8.841, 10.568], [8.114, 7.74, 5.245], [9.073, 2.038, 23.445], [7.622, 2.086, 14.288], [1.691, 3.768, 17.949], [6.264, 2.035, 23.495], [9.074, 5.54, 23.443], [7.995, 8.973, 19.755], [1.334, 3.786, 21.684], [3.83, 9.036, 23.446], [5.095, 7.012, 14.246], [4.985, 5.124, 19.109], [4.551, 6.952, 16.13], [10.368, 10.784, 23.072], [-0.014, 10.607, 17.611], [3.771, 3.487, 19.002], [3.824, 2.042, 23.441], [6.219, 5.689, 16.177], [7.702, 2.037, 21.972], [5.246, 10.532, 17.573], [3.865, 7.285, 21.486], [6.772, 3.544, 13.379], [9.08, 9.038, 23.446], [6.21, 1.568, 15.594], [3.741, 8.887, 15.832], [3.821, 5.54, 23.447], [6.263, 5.536, 23.496], [3.859, 3.793, 21.486], [6.783, 5.467, 18.13], [5.118, 7.286, 23.072], [6.671, 8.963, 17.941], [2.453, 5.538, 21.97], [0.507, 3.442, 19.648], [4.127, 7.206, 19.469], [4.096, 10.596, 19.316], [6.584, 3.787, 21.682], [10.371, 7.287, 23.068], [7.202, 3.552, 17.95], [0.042, 9.014, 19.61], [4.078, 2.723, 17.109], [9.732, 2.036, 19.526], [9.11, 3.785, 21.488], [1.63, 5.839, 17.91], [2.382, 3.505, 15.687], [7.701, 5.537, 21.972], [6.328, 1.87, 17.598], [9.113, 10.785, 21.488], [1.015, 5.537, 23.493], [3.341, 2.84, 14.211], [9.295, 10.602, 19.303], [1.014, 2.036, 23.499], [6.27, 9.038, 23.498], [6.588, 10.786, 21.68], [5.114, 3.787, 23.07], [-0.024, 5.32, 19.219], [3.251, 1.484, 11.052], [6.589, 7.288, 21.685], [5.121, 10.785, 23.07], [1.338, 10.787, 21.684], [3.864, 10.783, 21.489], [5.261, 8.999, 19.611], [9.114, 7.288, 21.486], [1.5, 1.618, 15.954], [2.457, 9.038, 21.972], [2.45, 2.037, 21.973], [2.317, 2.288, 19.91], [2.588, 5.578, 19.752], [1.34, 7.288, 21.678], [8.059, 7.208, 17.78], [10.364, 3.785, 23.072], [1.188, 9.407, 15.867], [7.706, 9.037, 21.973], [1.021, 9.035, 23.495], [2.722, 8.977, 19.877], [0.336, 7.33, 17.688], [3.04, 3.454, 11.915], [7.707, 0.444, 18.09], [8.878, 3.204, 15.306], [10.486, 7.322, 13.591], [9.485, 3.634, 12.86], [2.918, 7.451, 17.874], [0.755, 4.345, 14.855], [7.836, 5.756, 19.877], [3.921, 0.763, 15.865], [8.68, 8.508, 14.156], [9.663, 0.401, 15.098], [9.322, 7.156, 19.3], [5.085, 1.969, 19.375], [2.753, 10.613, 17.847], [6.452, 8.46, 16.061], [1.824, 0.024, 12.03], [7.226, 6.984, 14.708], [1.466, 9.058, 18.167], [3.838, 6.916, 12.607], [2.768, 10.452, 14.115]]}, "run_times": ["melt and quench of 2 cells with the learned potential PET-MAD, 64 runs (165 atoms): 2,137 to 4,841 s each on 4 vCPUs (AMD EPYC, Intel Xeon).", "r²SCAN relaxation, 127 runs (165 atoms): 140 to 736 s each on 16 vCPUs (AMD EPYC, Intel Xeon).", "HSE06 single point, 4 runs (165 atoms): 404 to 910 s each on 16 vCPUs (AMD EPYC, Intel Xeon)."]}